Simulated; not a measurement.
{"formula": "La2Rh4In3", "space_group": "Cmce", "property": "relaxed structure and formation energy", "method": {"name": "r²SCAN", "program": "dft", "known_error": "On alloys and other crystals with few anions or none in our tests, it missed measured formation enthalpies by 0.05 eV per atom and volumes by 1.5% on average. Its competing phases and elements may have used any of our builds. Put on one zero, their energies agreed within 0.13 meV per atom in nine of ten, but about one magnetic run in fifty ended in another state."}, "notes": ["A learned potential took the relaxation's first steps, and DFT finished it. No distortion of lower symmetry was looked for, except any that an order of spins or orbitals brings, so the crystal may be unstable against one.", "The hull is built from a list of measured and predicted phases of these elements, in the same method. Most of those were relaxed by a learned potential and then loosely by DFT, which in a few left the potential's cell as it was.", "In our tests the cohesive energies of 22 transition metals missed by 0.4 eV per atom on average, and a compound carries its elements' errors in proportion.", "The states at the Fermi level are averaged over about 0.1 eV.", "A label such as Rh1 counts that element's sites, in the structure's order.", "The formation energy is relative to double hcp La, fcc Rh and tetragonal In.", "Our list of phases has no other structure of this formula, so none was compared."], "values": {"formation_energy_eV_per_atom": -0.739, "energy_above_hull_meV_per_atom": 0, "cohesive_energy_eV_per_atom": 4.83, "band_gap_eV": 0.0, "states_at_fermi_level_per_eV_per_atom": 0.42, "unenhanced_sommerfeld_coefficient_mJ_per_K2_per_mol_of_atoms": 0.99, "density_g_per_cm3": 9.26, "volume_Å3_per_atom": 20.6, "magnetic_order": "none", "dimensions_of_bonding": 3, "is_polar": false, "nearest_neighbours_Å": {"Rh–In": 2.69, "La–Rh": 2.79}, "neighbours": {"La": "5 Rh (2 at 2.79, 1 at 2.98 and 2 at 3.21 Å), 7 In at 3.41 to 3.58 Å and 3 La (1 at 3.77 and 2 at 3.89 Å) [2 more Rh at 3.71 Å]", "Rh1": "3 In (2 at 2.69 and 1 at 2.74 Å), 2 La at 2.79 Å and 4 Rh (2 at 2.91 and 2 at 3.01 Å)", "Rh2": "5 In (4 at 2.78 and 1 at 2.87 Å), 2 Rh at 2.91 Å and 3 La (1 at 2.98 and 2 at 3.21 Å)", "In1": "6 Rh (4 at 2.69 and 2 at 2.87 Å) and 6 La (2 at 3.50 and 4 at 3.55 Å) [distorted icosahedron]", "In2": "5 Rh (1 at 2.74 and 4 at 2.78 Å), 2 In at 3.01 Å and 4 La (2 at 3.41 and 2 at 3.58 Å) [2 more In at 3.58 Å]"}, "lowest_mixture_of_other_formulas": [{"formula": "LaRh3In2", "space_group": "P6/mmm", "share_of_atoms": 0.667, "formation_energy_eV_per_atom": -0.666, "structure_is_by_analogy": true}, {"formula": "LaRhIn", "space_group": "Pnma", "share_of_atoms": 0.333, "formation_energy_eV_per_atom": -0.824, "structure_is_by_analogy": true}], "energy_above_that_mixture_meV_per_atom": -21}, "structure": {"cell": {"a": 6.014, "b": 17.406, "c": 7.084}, "sites": [["La", "8f", 0, 0.1038, 0.4236], ["Rh", "8e", 0.25, 0.422, 0.25], ["Rh", "8f", 0, 0.1646, 0.0297], ["In", "4a", 0, 0, 0], ["In", "8e", 0.25, 0.2647, 0.25]], "relaxed_in": "r²SCAN", "before_relaxation": {"source": "a calculated one from the Open Quantum Materials Database", "space_group": "Cmce", "cell": {"a": 6.035, "b": 17.477, "c": 7.148}, "sites": [["La", "8f", 0, 0.1032, 0.4217], ["Rh", "8e", 0.25, 0.4225, 0.25], ["Rh", "8f", 0, 0.1637, 0.0317], ["In", "4a", 0, 0, 0], ["In", "8e", 0.25, 0.2649, 0.25]]}}, "notes_on_the_results": {"notes": ["The relaxed crystal is itself among the listed phases, one from OQMD.", "No lower state came from starting with parallel spins."]}, "run_times": {"relaxation_and_ground_state": ["The learned potential PET-MAD, first guess at the structure, which DFT may not use (18 atoms): 14 s on 4 vCPUs (AMD EPYC).", "r²SCAN single point, 4 runs (18 atoms): from 25 s (100 k-points, light settings) to 84 s (100 k-points, spin-polarised, light settings) on 4 vCPUs, summing to 3.0 min.", "r²SCAN single point (18 atoms, 240 k-points): 17 s on 16 vCPUs (Intel Xeon).", "r²SCAN relaxation (18 atoms, 120 k-points, 6 steps): 4 s on one H100 GPU.", "r²SCAN single point with band energies (18 atoms, 144 k-points, bands at 116 k-points): 1.8 min on 4 vCPUs (Intel Xeon 6975P-C).", "Together these used 25 vCPU-minutes and 4 s of an H100."]}}